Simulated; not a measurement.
{"formula": "ScTaO4", "space_group": "P2_1/c", "property": "Seebeck coefficient against doping and temperature", "of": {"carriers": "holes"}, "method": {"name": "Boltzmann equation at a constant relaxation time, on HSE06's bands with spin–orbit coupling, as our own script fitted them to its levels and r²SCAN's", "program": "The DFT code and BoltzTraP2 26.3.1", "known_error": "In our only tests with gaps over 1 eV in r²SCAN, on three oxides and TiCoSb, whose gaps reach 2.2 eV, it fell short of all 14 measured coefficients, typically by a third."}, "notes": ["BoltzTraP2 interpolated the bands from 387 k-points that symmetry leaves distinct, and misses further points near the edges by about 1 meV.", "Each mass is that of one parabolic band with as many holes and the same conductivity or Seebeck coefficient.", "The values without an axis are for grains of all orientations side by side. In so low a symmetry the axes are the conductivity's principal ones, which are found anew at each doping and temperature.", "While one sign of carrier conducts, the coefficient depends on how the relaxation time changes with energy, and not on its length. The second set of values has scattering in proportion to the density of states, which in doped crystals missed measurements by more, nearly always falling short, and sometimes had the wrong sign.", "Doping only moves the Fermi level in the static crystal's bands, which is crude at 10²¹ per cm³. Phonon drag and polarons are left out, and whether the crystal can be so doped or so heated isn't calculated.", "The remaining notes are on the crystal's structure and ground state.", "In a wide-gap oxide of Ti, V, Nb, Ta, Mo or W, the gap in r²SCAN is typically 0 to 15% below the measured edge of absorption, by our tests."], "caution": "Some of these results are doubtful; see the notes after them.", "structure": {"cell": {"a": 5.706, "b": 4.775, "c": 5.677, "beta": 112.93}, "sites": [["Sc", "2a", 0, 0, 0], ["Ta", "2d", 0.5, 0, 0.5], ["O", "4e", 0.1681, 0.1828, 0.3642], ["O", "4e", 0.3626, 0.707, 0.6682]], "relaxed_in": "r²SCAN", "starting_structure": "a calculated one from the Alexandria database"}, "values": {"net_doping_per_cm3": [1e+18, 1e+19, 1e+20, 1e+21], "seebeck_coefficient_microvolt_per_K": {"300 K": [598, 400, 209, 64], "600 K": [686, 488, 293, 122], "900 K": [744, 546, 350, 169]}, "seebeck_coefficient_with_scattering_by_density_of_states_microvolt_per_K": {"300 K": [553, 356, 170, 37], "600 K": [636, 438, 244, 72], "900 K": [683, 485, 288, 104]}, "seebeck_coefficient_by_axis_microvolt_per_K": {"best conducting": {"300 K": [597, 400, 208, 64], "600 K": [685, 487, 291, 118], "900 K": [738, 539, 342, 186]}, "second": {"300 K": [597, 399, 208, 64], "600 K": [688, 490, 295, 131], "900 K": [756, 558, 362, 159]}, "third": {"300 K": [600, 403, 211, 64], "600 K": [686, 488, 292, 115], "900 K": [738, 540, 343, 159]}}, "conductivity_over_relaxation_time_1e18_per_ohm_m_s": {"300 K": [0.013, 0.13, 1.3, 12], "600 K": [0.013, 0.13, 1.2, 12], "900 K": [0.012, 0.12, 1.2, 11]}, "conductivity_over_relaxation_time_by_axis_1e18_per_ohm_m_s": {"best conducting": {"300 K": [0.015, 0.15, 1.5, 14], "600 K": [0.014, 0.14, 1.4, 14], "900 K": [0.013, 0.13, 1.3, 13]}, "second": {"300 K": [0.014, 0.14, 1.4, 13], "600 K": [0.013, 0.13, 1.3, 13], "900 K": [0.013, 0.13, 1.3, 12]}, "third": {"300 K": [0.01, 0.1, 1.0, 10], "600 K": [0.01, 0.1, 1.0, 9.4], "900 K": [0.0093, 0.093, 0.92, 8.5]}}, "fermi_level_below_the_valence_band_top_eV": {"300 K": [-0.12, -0.05, 0.01, 0.16], "600 K": [-0.28, -0.16, -0.04, 0.14], "900 K": [-0.48, -0.3, -0.11, 0.11]}, "conductivity_mass_in_electron_masses": {"300 K": [2.2, 2.2, 2.2, 2.3], "600 K": [2.3, 2.3, 2.3, 2.4], "900 K": [2.4, 2.4, 2.4, 2.5]}, "seebeck_mass_in_electron_masses": {"300 K": [2.2, 2.2, 2.2, 2.2], "600 K": [2.2, 2.2, 2.2, 2.3], "900 K": [2.3, 2.3, 2.3, 2.4]}, "highest_power_factor_over_relaxation_time_1e10_W_per_m_K2_s": {"300 K": 6.3, "600 K": 18, "900 K": 32}, "doping_at_that_power_factor_per_cm3": {"300 K": 3e+20, "600 K": 1e+21, "900 K": 1e+21}, "seebeck_coefficient_at_that_power_factor_microvolt_per_K": {"300 K": 137, "600 K": 124, "900 K": 169}, "gap_of_these_bands_eV": 4.2}, "ground_state": {"method": "r²SCAN", "program": "dft", "energy_above_hull_meV_per_atom": 27, "magnetic_order": "none"}, "notes_on_the_results": {"notes": ["The bands are r²SCAN's, corrected by a fit to HSE06's own levels at 48 k-points. Near the edges the fit misses a point that is left out of it by about 2 meV, on average.", "The bands have a gap of 4.20 eV, against a gap of 3.14 eV in r²SCAN with spin–orbit coupling.", "Within 0.3 eV of their top, the valence bands have maxima at Γ (one valley) and at Γ (one valley, 0.25 eV lower).", "The highest power factor is sought among the dopings of 10¹⁷ to 10²¹ per cm³ that give the coefficient the carriers' own sign, and leave the Fermi level within 0.5 eV of the gap. At 900 K it is still rising at one of those limits.", "The remaining notes are on the crystal's structure and ground state.", "The crystal lies 27 meV per atom above another structure of this formula, one from the Materials Project in space group P2/c."]}, "run_times": {"this_property": ["r²SCAN+SOC single point with band energies, 6 runs (12 atoms, 64 k-points): from 8 s (bands at 12 k-points) to 21 s (bands at 126 k-points) on 16 vCPUs (AMD EPYC), summing to 92 s.", "Gaussian-process model of a hybrid's correction to the bands, 3 runs: 2 to 3 s each on 4 vCPUs (AMD EPYC), summing to 7 s.", "HSE06+SOC single point with band energies, 2 runs (12 atoms, 30 k-points, light settings): 46 s (bands at 20 k-points) and 58 s (bands at 16 k-points) on 16 vCPUs (AMD EPYC).", "BoltzTraP2, band interpolation and Boltzmann transport (12 atoms, 10 bands, 387 irreducible k-points): 7 s on 4 vCPUs (AMD EPYC).", "BoltzTraP2, band interpolation and search for valleys (12 atoms, 10 bands, 387 irreducible k-points): 4 s on 4 vCPUs (AMD EPYC).", "Together these used 53 vCPU-minutes."]}}